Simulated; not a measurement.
{"formula": "Cs2KAgF6", "space_group": "Fm-3m", "property": "magnetic ordering temperature, exchange couplings and magnons", "method": {"name": "r²SCAN fit to collinear orders' energies, with a classical Monte Carlo", "program": "The DFT code and UppASD 6.0.2", "known_error": "Our tests had too few crystals with such spins to give its error."}, "notes": ["The couplings are from the energies of collinear orders, with the relaxed crystal held. 10 runs were made, in cells of up to 40 atoms. The k-meshes have 12 to 36 points.", "The Curie–Weiss temperature is much rougher than an ordering temperature, and can have the wrong sign where couplings compete.", "A coupling's neighbours are the number of such pairs that an atom of its first site has, on average.", "With the same couplings, quantum spins S would have mean-field and Curie–Weiss temperatures (S + 1)/S times as large as these classical ones.", "The remaining notes are on the crystal's structure and ground state.", "r²SCAN can choose the wrong magnetic order, or give one to a crystal that really has none."], "caution": "Some of these results are doubtful; see the notes after them.", "values": {"neel_temperature_K": 6.7, "mean_field_temperature_K": 9.0, "curie_weiss_temperature_K": -11, "model_keeps_the_order": true, "magnon_bandwidth_meV": 2.5, "mean_spins_with_what_they_induce_μB": {"Ag": 2.0}, "chief_couplings": [{"pair": "Ag–Ag", "distance_Å": 6.51, "neighbours": 12, "spins": "half opposed", "J_meV": -0.03}, {"pair": "Ag–Ag", "distance_Å": 9.21, "neighbours": 6, "spins": "opposed", "J_meV": -0.39}]}, "structure": {"cell": {"a": 9.211}, "sites": [["Cs", "8c", 0.25, 0.25, 0.25], ["K", "4a", 0, 0, 0], ["Ag", "4b", 0.5, 0.5, 0.5], ["F", "24e", 0.2745, 0, 0]], "relaxed_in": "r²SCAN", "starting_structure": "a measured one from the Crystallography Open Database"}, "ground_state": {"method": "r²SCAN", "program": "dft", "energy_above_hull_meV_per_atom": 0, "magnetic_order": "antiferromagnetic"}, "notes_on_the_results": {"notes": ["They are fitted to E = −Σ J e·e over pairs of unit vectors, so a positive J favours parallel spins. There are 2 couplings, out to 9.2 Å, which take in those of longer bonds. The fit misses the energies by 0.00 meV per spin, where those energies span 2.5 meV per spin. Divalent silver is like divalent copper, for which KCuF₃ came out over four times too warm, and it has hardly been tested here.", "All of one atom's couplings add up to: Ag +2.34 meV. In such a sum each counts as positive where it favours this order. In the model, parallel spins lie 2.5 meV per spin above this order, with the structure held.", "In the model this order is stable against every small turn, so no spiral, canting or other order lies lower.", "The order's stiffness depends on distant couplings, which stand in for all longer ones, so the Monte Carlo's figure is rough.", "The magnons are from linear spin-wave theory without anisotropy, and long waves travel at 2.0 km/s. But the long waves depend too much on distant couplings for that to be given as a value.", "The remaining notes are on the crystal's structure and ground state.", "Without a U, the gap in r²SCAN of a compound with moments on an open d shell can be several times too narrow."]}, "run_times": {"this_property": ["r²SCAN single point, 4 runs (20 atoms, 36 k-points, spin-polarised): 15 to 26 s each on 4 vCPUs, summing to 80 s.", "r²SCAN single point, 6 runs (40 atoms, spin-polarised): from 12 s (16 k-points) to 14 s (12 k-points) on 16 vCPUs (AMD EPYC), summing to 78 s.", "UppASD, classical Heisenberg Monte Carlo temperature scan with the model's ground state and spin waves (2 spins and 18 couplings per cell, supercells of some thousands of spins): 28 s on 16 vCPUs (AMD EPYC).", "Together these used 34 vCPU-minutes."]}}